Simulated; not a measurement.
{"title": "In dissolved in IrO₂", "series": ["Guests in IrO₂, between the sites", "Guests in IrO₂, on the Ir site", "Guests in IrO₂, on the O site", "In in conducting borides, oxides and phosphides, between the sites", "In in conducting borides, oxides and phosphides, on a metal's site", "In in conducting borides, oxides and phosphides, on a non-metal's site"], "method": "Plane-wave PAW DFT in our DFT code, in a neutral periodic cell of the ideal crystal, of fixed size, at 0 K, with no zero-point energy or spin–orbit coupling. The learned potentials PET-MAD-S 1.6 and PET-OMat-S 1.0 proposed starting structures, and give none of the values. r²SCAN relaxed them with quicker settings: a 2×2×2 k-mesh, a smearing of 0.2 eV, coarser grids, larger cores for a host's late metals, and plane waves that fade out around 390 eV. r²SCAN's energies are single points at those structures, on a 5×5×5 mesh (interpolated from a coarser one) with that cutoff at 570 eV and a search for lower electronic and magnetic states, and are extrapolated from a smearing of 0.1 eV to none. PBEsol, RPBE and optB86b-vdW gave single points on the coarse mesh, with spin only where r²SCAN has moments and with those structures stretched to each one's own lattice, and take r²SCAN's correction for the mesh.", "definitions": "A solution energy is that of putting one guest atom in the crystal, and is positive where that costs energy. The guest comes from body-centred tetragonal In. A removed host atom goes to a reservoir at either of two limits. Each is where the host meets that pure element (face-centred cubic Ir; O₂ gas) or, if that comes first, where the other element's vacancies cost nothing. Each method has its own limits, which are named as in r²SCAN. These are outer bounds, which ignore antisites, the host's other compounds and any that the guest would form. A relaxation volume is by how much the defect would swell the crystal at a fixed shape (which the bulk modulus also assumes), from the cell's pressure. The strain energy is roughly what that swelling would take off the solution energy, and hasn't been taken off. A route's highest saddle includes the making of any vacancy, and so is its activation energy in equilibrium, along its easiest direction. Routes and sites that aren't listed aren't compared, and may be lower.", "known_errors": "These solution energies haven't been checked against measurements. Interstitials' barriers in compounds haven't been checked against measurements. In compounds, activation energies were on average 51% off the measured ones, and 9 of 10 were too high. That misses our mark for the values. In tests, a final mesh 1.6 times as dense moved 9 solution energies by 0.03 eV on average (0.9% of their size, and 0.06 eV at most). Cells of twice the size moved 15 solution energies by 0.05 eV on average (1.4% of their size, and 0.19 eV at most). VASP in our DFT code's place moved 9 solution energies by 0.01 eV on average (0.3% of their size, and 0.03 eV at most).", "doubts": ["Some of these results are doubtful; see the notes after them."], "host": {"name": "IrO₂", "structure": "rutile", "space_group": "P4_2/mnm (136)", "r²SCAN lattice constants, Å": [4.488, 4.488, 3.161], "r²SCAN bulk modulus, GPa": 305, "supercell": "144 sites, at least 12.69 Å from their images", "formation energy, eV per atom": {"r²SCAN": -0.95, "PBEsol": -0.88, "RPBE": -0.61, "optB86b-vdW": -0.95}, "r²SCAN mean Bader charges, e": {"Ir": 1.86, "O": -0.93}, "r²SCAN chemical potentials, in eV from the pure elements'": {"Ir-rich": {"Ir": 0.0, "O": -1.43}, "O-rich": {"Ir": -2.86, "O": 0.0}}}, "sites": {"on the Ir site": {"solution energy, eV": {"against pure Ir": {"r²SCAN": -1.47, "PBEsol": -1.27, "RPBE": -1.42, "optB86b-vdW": -1.3}, "Ir-rich": {"r²SCAN": -1.47, "PBEsol": -1.27, "RPBE": -1.42, "optB86b-vdW": -1.3}, "O-rich": {"r²SCAN": -4.33, "PBEsol": -3.93, "RPBE": -3.24, "optB86b-vdW": -4.14}}, "agreement": "r²SCAN, PBEsol, RPBE and optB86b-vdW put its value against pure Ir from -1.47 to -1.27 eV, a spread of 14% of r²SCAN's value.", "in r²SCAN": {"guest's nearest atoms' distances, Å": {"O": [2.06, 2.06, 2.1, 2.1, 2.1, 2.1]}, "guest's Bader charge, e": 2.05, "guest's Bader volume, Å³": 10.7, "guest's moment, μB": 0.0, "relaxation volume, Å³": 5.9, "those distances in the perfect crystal, Å": {"O": [1.96, 1.96, 1.99, 1.99, 1.99, 1.99]}, "guest's distance from the site, Å": 0.0, "largest move of a host atom, Å": 0.11, "strain energy of the fixed cell, eV": 0.02, "atoms around the guest (x y z from it, Å)": "O 1.46 1.45 0.00; O -1.46 -1.46 0.00; O -0.89 0.89 1.68; O -0.89 0.89 -1.68; O 0.89 -0.89 1.68; O 0.89 -0.89 -1.68; Ir 0.00 0.00 3.19; Ir 0.00 0.00 -3.19; O -1.38 3.09 0.00; O -3.09 1.38 0.00; O 1.38 -3.09 0.00; O 3.09 -1.38 0.00"}}, "on the O site": {"solution energy, eV": {"against pure O": {"r²SCAN": 5.87, "PBEsol": 6.29, "RPBE": 5.52, "optB86b-vdW": 6.19}, "Ir-rich": {"r²SCAN": 4.44, "PBEsol": 4.96, "RPBE": 4.61, "optB86b-vdW": 4.77}, "O-rich": {"r²SCAN": 5.87, "PBEsol": 6.29, "RPBE": 5.52, "optB86b-vdW": 6.19}}, "agreement": "r²SCAN, PBEsol, RPBE and optB86b-vdW put its value against pure O from 5.52 to 6.29 eV, a spread of 13% of r²SCAN's value.", "in r²SCAN": {"guest's nearest atoms' distances, Å": {"O": [2.08, 2.35, 2.35, 2.38, 2.39], "Ir": [2.42, 2.56, 2.56, 2.59]}, "guest's Bader charge, e": 1.37, "guest's Bader volume, Å³": 12.1, "guest's moment, μB": 0.0, "relaxation volume, Å³": 14.2, "those distances in the perfect crystal, Å": {"Ir": [1.96, 1.99, 1.99], "O": [2.43]}, "guest's distance from the site, Å": 1.31, "largest move of a host atom, Å": 0.29, "strain energy of the fixed cell, eV": 0.13, "atoms around the guest (x y z from it, Å)": "O -1.77 1.09 0.00; O 0.62 1.62 1.58; O 0.62 1.62 -1.59; O -1.20 -1.32 1.58; O -1.20 -1.33 -1.58; Ir -0.33 -2.40 0.00; Ir 2.04 0.14 1.54; Ir 2.04 0.14 -1.54; Ir -0.29 2.57 0.00; Ir -2.61 0.13 1.60; Ir -2.61 0.13 -1.61; O 2.90 0.99 0.00; O 1.11 -0.73 3.13; O 1.11 -0.73 -3.13; O 0.58 -3.05 1.60; O 0.58 -3.05 -1.60"}}, "added, as an interstitial": {"solution energy, eV": {"r²SCAN": 4.07, "PBEsol": 4.73, "RPBE": 4.54, "optB86b-vdW": 4.51}, "agreement": "r²SCAN, PBEsol, RPBE and optB86b-vdW put it from 4.07 to 4.73 eV, a spread of 16% of r²SCAN's value.", "in r²SCAN": {"form": "The guest lies off the sites, 1.63 Å from the nearest.", "guest's nearest atoms' distances, Å": {"O": [2.05, 2.05, 2.28, 2.28, 2.28, 2.28], "Ir": [2.49, 2.49]}, "guest's Bader charge, e": 1.85, "guest's Bader volume, Å³": 9.9, "guest's moment, μB": 0.0, "relaxation volume, Å³": 16.7, "atoms around the guest (x y z from it, Å)": "O 1.18 1.68 0.00; O -1.18 -1.68 0.00; O 1.41 -0.86 1.57; O -1.41 0.86 1.57; O 1.41 -0.86 -1.57; O -1.41 0.86 -1.57; Ir 2.49 0.01 0.00; Ir -2.49 -0.01 0.00; Ir 0.04 2.34 1.61; Ir -0.04 -2.34 1.61; Ir 0.04 2.34 -1.61; Ir -0.04 -2.34 -1.61; O -0.82 3.16 0.00; O 0.82 -3.16 0.00", "strain energy of the fixed cell, eV": 0.17}}}, "compared": {"Ir-rich": {"lowest of these sites": {"r²SCAN": "Ir site", "PBEsol": "Ir site", "RPBE": "Ir site", "optB86b-vdW": "Ir site"}, "each route's highest saddle over the guest on its lowest site, eV": {"as an interstitial": {"r²SCAN": 5.61, "PBEsol": 6.01, "RPBE": 5.97, "optB86b-vdW": 5.82}, "by Ir vacancies": {"r²SCAN": 8.68, "PBEsol": 7.58, "RPBE": 6.19, "optB86b-vdW": 7.53}}, "lowest of these routes": {"r²SCAN": "as an interstitial", "PBEsol": "as an interstitial", "RPBE": "as an interstitial", "optB86b-vdW": "as an interstitial"}}, "O-rich": {"lowest of these sites": {"r²SCAN": "Ir site", "PBEsol": "Ir site", "RPBE": "Ir site", "optB86b-vdW": "Ir site"}, "each route's highest saddle over the guest on its lowest site, eV": {"as an interstitial": {"r²SCAN": 8.47, "PBEsol": 8.67, "RPBE": 7.79, "optB86b-vdW": 8.66}, "by Ir vacancies": {"r²SCAN": 5.83, "PBEsol": 4.93, "RPBE": 4.37, "optB86b-vdW": 4.69}}, "lowest of these routes": {"r²SCAN": "by Ir vacancies", "PBEsol": "by Ir vacancies", "RPBE": "by Ir vacancies", "optB86b-vdW": "by Ir vacancies"}}}, "notes_on_the_results": {"doubts": ["The route as an interstitial has doubts, which its own record lists.", "The route by Ir vacancies has doubts, which its own record lists."]}, "run_times": ["r²SCAN relaxation of the perfect supercell, in our DFT code (144 atoms): 59 s on 16 vCPUs (AMD EPYC).", "r²SCAN single points at the full cutoff, on the fine mesh with a search for lower electronic states, and on the coarse mesh, in our DFT code (144 atoms): 539 s on 32 vCPUs (AMD EPYC).", "single points in PBEsol, RPBE, optB86b-vdW, in our DFT code (144 atoms): 159 s on 8 vCPUs (AMD EPYC).", "relaxations of a reference crystal or molecule in each functional, in our DFT code, 8 runs (1 to 6 atoms): 8 to 46 s each on 8 vCPUs (AMD EPYC, AMD EPYC 9755, Intel Xeon 6975P-C).", "a search for single sites' forms with the learned potential PET-MAD-S 1.6, which only proposes structures, 2 runs (144 atoms): 182 to 227 s each on 4 vCPUs (AMD EPYC).", "r²SCAN relaxations of one site, in our DFT code, 2 runs (144 atoms): 80 to 107 s each on 8 vCPUs (AMD EPYC 9755).", "r²SCAN single points at the full cutoff, on the fine mesh with a search for lower electronic states, and on the coarse mesh, in our DFT code, 5 runs (144 to 145 atoms): 50 to 98 s each on one H100.", "single points in PBEsol, RPBE, optB86b-vdW, in our DFT code, 3 runs (144 to 145 atoms): 12 to 70 s each on one H100.", "a search for forms and paths with the learned potential PET-MAD-S 1.6, which only proposes structures (145 atoms): 892 s on 8 vCPUs (AMD EPYC).", "a stretch of the search for the lowest path, which is many r²SCAN relaxations and elastic bands, in our DFT code (145 atoms): 137 s on one H100."]}